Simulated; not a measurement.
{"formula": "CdTe", "space_group": "Pbca", "property": "electric field gradients and quadrupole couplings", "method": {"name": "r²SCAN+rVV10", "program": "dft", "known_error": "In our tests on 74 crystals, 83 quadrupole couplings of various elements lay typically 10% from the measured ones, and within 25% four times in five, though small ones can be far off."}, "notes": ["The gradients are for atoms at rest. Vzz is the tensor's principal value of largest size.", "Spin–orbit coupling is left out, which can move the gradients at and beside Te. In our tests it moved some heavy elements' by next to nothing, and Bi's in Bi₂Se₃ by over half.", "The remaining notes are on the crystal's structure and ground state.", "The gap in r²SCAN+rVV10 is typically 20 to 30% too narrow, by our tests.", "With spin–orbit coupling a gap in r²SCAN+rVV10 is usually too narrow, so it needn't be nearer the real one than the gap without."], "caution": "The crystal's structure or ground state is in some doubt; see the notes after the results.", "values": {"sites": {"Cd": {"Vzz_1e21_V_per_m2": 6.87, "asymmetry": 0.13, "Vzz_axis": "towards a neighbouring Te"}, "Te": {"Vzz_1e21_V_per_m2": -8.74, "asymmetry": 0.34}}}, "structure": {"cell": {"a": 7.457, "b": 9.332, "c": 8.033}, "sites": [["Cd", "8c", 0.1357, 0.1504, 0.1057], ["Te", "8c", 0.2384, 0.611, 0.4313]], "relaxed_in": "r²SCAN+rVV10", "starting_structure": "a calculated one from the Alexandria database"}, "ground_state": {"method": "r²SCAN+rVV10", "program": "dft", "energy_above_hull_meV_per_atom": 53, "magnetic_order": "none"}, "notes_on_the_results": {"notes": ["Among the atoms of Cd, Vzz lies along 4 different directions.", "The remaining notes are on the crystal's structure and ground state.", "The crystal's relaxation moved far from the starting structure.", "The crystal lies 53 meV per atom above another structure of this formula, a measured one (COD 9008840) in space group F-43m.", "The ground state's band edges weren't searched for again with spin–orbit coupling, so its gap with that may be too wide."]}, "run_times": {"this_property": ["r²SCAN+rVV10 single point with electric field gradients (16 atoms, 72 k-points): 13 s on 16 vCPUs (AMD EPYC)."]}}